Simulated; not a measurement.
{"formula": "ScPSe3S", "space_group": "P-1", "property": "orbital make-up of the electronic states", "method": {"name": "r²SCAN+rVV10, with Löwdin's projections of the states", "program": "our DFT code", "known_error": "In our tests on 61 crystals, our DFT code and VASP agreed within 0.05 eV on a centre and 1 point on a share nine times in ten, but another choice of orbitals often changes a share by 10 to 60% of itself, and typically moves a centre by 0.1 eV, or by 0.3 for an early metal's d and 0.7 for a metal's p."}, "notes": ["Our DFT code projects the states on free atoms' orbitals, made orthogonal by Löwdin's method, and our own script averages over energy, so counts and shares are approximate.", "A shell's centre is the mean energy of the middle 80% of its filled states, over all its element's atoms, and its marks are the means around their 10% and 90% points. Its count includes its share of the bonds, so a formally empty shell has one too.", "Energies are from the valence-band top, and states are counted down to −17 eV. A shell may have gaps between its marks, so its centre is a mean and needn't be a level. Weight in a distant band can pull a mark far out, and the centre too.", "The shares of the highest filled and the lowest empty state are means over any states that are degenerate with them. Those within 0.3 eV can differ, since a flatter band nearby can outweigh that state.", "The rest of the states lies in shells that aren't named, such as most elements' outer s, or in no orbital, as between the atoms. Most metals' empty p shells aren't projected on, so their neighbours' counts and shares take in part of that weight.", "The d shell of Sc is wide enough to take in part of the neighbours' states, so its weight in the filled states can be too high.", "These states are calculated without spin–orbit coupling, which would split Se 4p.", "The remaining notes are on the crystal's structure and ground state.", "The gap in r²SCAN+rVV10 is typically 20 to 30% too narrow, by our tests."], "caution": "The crystal's structure or ground state is in some doubt; see the notes after the results.", "values": {"filled_shells": {"Sc 3d": {"electrons_per_atom": 1.6, "centre_eV": -2.36, "lower_mark_eV": null, "upper_mark_eV": -0.8}, "P 3p": {"electrons_per_atom": 2.9, "centre_eV": null, "lower_mark_eV": null, "upper_mark_eV": -3.9}, "Se 4p": {"electrons_per_atom": 4.4, "centre_eV": -2.42, "lower_mark_eV": -5.7, "upper_mark_eV": -0.6}, "S 3p": {"electrons_per_atom": 4.6, "centre_eV": -3.0, "lower_mark_eV": -6.2, "upper_mark_eV": -1.0}}, "shares_within_0.3_eV_of_the_valence_band_top_percent": {"Se 4p": 84, "Sc 3d": 7, "S 3p": 5, "P 3p": 1, "the rest": 3}, "shares_within_0.3_eV_of_the_conduction_band_bottom_percent": {"Sc 3d": 47, "Se 4p": 21, "S 3p": 7, "P 3p": 1, "the rest": 23}, "shares_of_the_highest_filled_state_percent": {"Se 4p": 80, "Sc 3d": 9, "S 3p": 7, "P 3p": 1, "the rest": 3}, "shares_of_the_lowest_empty_state_percent": {"Sc 3d": 45, "Se 4p": 22, "S 3p": 7, "the rest": 26}}, "structure": {"cell": {"a": 6.48, "b": 6.682, "c": 6.927, "alpha": 84.7, "beta": 88.02, "gamma": 80.59}, "sites": [["Sc", "2i", 0.2011, 0.1986, 0.0659], ["P", "2i", 0.3123, 0.7652, 0.8136], ["Se", "2i", 0.0771, 0.0421, 0.7405], ["Se", "2i", 0.4099, 0.2683, 0.373], ["Se", "2i", 0.4096, 0.7825, 0.1144], ["S", "2i", 0.1223, 0.5477, 0.8011]], "relaxed_in": "r²SCAN+rVV10", "starting_structure": "a calculated one from the Open Quantum Materials Database"}, "ground_state": {"method": "r²SCAN+rVV10", "program": "our DFT code", "energy_above_hull_meV_per_atom": 8, "magnetic_order": "none"}, "notes_on_the_results": {"notes": ["Part of P 3p lies far down, among the s bands, which pull its lower mark down to −13.2 eV, and can pull its centre too, which comes out at −7.13 eV, so neither is given as a value.", "Part of Sc 3d lies far down, among the s bands, which pull its lower mark down to −8.9 eV, so that isn't given as a value.", "The remaining notes are on the crystal's structure and ground state.", "Another structure of this formula, one from OQMD in space group P-1 too but with its atoms arranged differently, lies 7 meV per atom below the crystal."]}, "run_times": {"this_property": ["Our DFT code, r²SCAN+rVV10 single point with density of states (12 atoms, 4×4×4 k-mesh, 648-point k-mesh for the density of states): 45 s on 16 vCPUs (AMD EPYC)."]}}